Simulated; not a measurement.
{"formula": "BaNbO3", "space_group": "Pm-3m", "property": "pair of antisites", "of": {"defect": "Ba and Nb on each other's sites", "ends_as": "another defect, in which an exchanged atom lies far from the site that it was given", "charge": 0}, "method": {"name": "r²SCAN supercell, relaxed in a fixed cell", "program": "dft", "known_error": "It wasn't checked against measurement; in seven tests a larger cell changed it by up to 0.34 eV, and may change it by more where the two atoms aren't neighbours or leave their sites."}, "notes": ["Two nearby atoms of unlike elements, from among Ba and Nb, were exchanged in a supercell of 60 atoms that repeats every 10.0 Å, and all atoms were relaxed in the fixed cell."], "caution": "Some of these results are doubtful; see the notes after them.", "values": {"energy_to_exchange_two_nearby_atoms_eV": 8.05}, "structure": {"cell": {"a": 4.1}, "sites": [["Ba", "1a", 0, 0, 0], ["Nb", "1b", 0.5, 0.5, 0.5], ["O", "3c", 0, 0.5, 0.5]], "relaxed_in": "r²SCAN", "starting_structure": "a calculated one from the Materials Project"}, "ground_state": {"method": "r²SCAN", "program": "dft", "energy_above_hull_meV_per_atom": 0, "magnetic_order": "none"}, "notes_on_the_results": {"notes": ["The pair is Ba–Nb (3.55 Å), whose exchange takes 8.05 eV.", "The exchanged Nb ends 1.0 Å from the site that it was given, so the energy is that of what the swap turns into, and not of a plain pair of antisites. The distances that shorten by 0.4 Å or more, to under 3.6 Å, are 1 Nb–Nb from 3.55 to 2.63 Å, 1 Ba–Nb from 3.55 to 3.12 Å, 3 Nb–O from 2.90 to 2.12 Å, 1 Ba–Nb from 4.10 to 3.56 Å, 2 Nb–O from 2.90 to 2.26 Å, 1 Nb–O from 4.58 to 3.58 Å and 4 more, which may include new bonds. Besides, 1 Nb and 3 O move by 0.6 to 1.0 Å.", "The exchanged atoms' moments: Nb +0.8 μB, against +0.0 on its own site. Each is counted in a sphere whose size follows the atom's shortest bond, so part of a change can come from that. It has a moment of 1.43 μB.", "A learned potential (PET-OMat) gave DFT its first guess. It also pushed the atoms around this pair to look for other minima, and the lowest that it reached in that way led DFT to the form that counts. Also relaxed: the same pair from its first guess, 0.06 eV higher."]}, "run_times": {"this_property": ["The learned potential PET-OMat, relaxations of a supercell with an antisite pair (60 atoms, 1 defect position): 65 s on 16 vCPUs (Intel Xeon).", "r²SCAN relaxation in a fixed cell, 5 runs (60 atoms, 3×3×3 k-mesh): from 8.2 min (5 steps) to 11 min (spin-polarised, 8 steps) on 16 vCPUs (AMD EPYC), summing to 50 min.", "r²SCAN single point, 3 runs (60 atoms, spin-polarised): from 1.7 min (3×3×3 k-mesh) to 22 min (192 k-points) on 16 vCPUs (AMD EPYC), summing to 27 min.", "r²SCAN single point, 2 runs (5 atoms): 4 s (324 k-points) and 19 s (2,304 k-points) on 4 vCPUs (AMD EPYC).", "r²SCAN single point (60 atoms, 192 k-points, spin-polarised): 19 min on 32 vCPUs (AMD EPYC).", "Together these used 31 vCPU-hours.", "Its runs, timed or not, include those on the perfect crystal."]}}